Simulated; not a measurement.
{"formula": "Ag8Zn2Al", "space_group": "C2/m", "property": "orbital make-up of the electronic states", "method": {"name": "r²SCAN, with Löwdin's projections of the states", "program": "our DFT code", "known_error": "In our tests on 61 crystals, our DFT code and VASP agreed within 0.05 eV on a centre and 1 point on a share nine times in ten, but another choice of orbitals often changes a share by 10 to 60% of itself, and typically moves a centre by 0.1 eV, or by 0.3 for an early metal's d and 0.7 for a metal's p."}, "notes": ["Our DFT code projects the states on free atoms' orbitals, made orthogonal by Löwdin's method, and our own script averages over energy, so counts and shares are approximate.", "A shell's centre is the mean energy of the middle 80% of its filled states, over all its element's atoms, and its marks are the means around their 10% and 90% points. Its count includes its share of the bonds, so a formally empty shell has one too.", "In our tests against measurement (in arXiv:1505.05245 and arXiv:2007.11150), r²SCAN put the d states of Zn and Cd 1.6 to 3.2 eV too high.", "Energies are from the Fermi level, and states are counted down to −12 eV, or −17 for Zn 3d and Al 3p. A shell may have gaps between its marks, so its centre is a mean and needn't be a level. Weight in a distant band can pull a mark far out, and the centre too.", "Densities of states are of both spins, and are converged to about 5%, except beside narrow peaks and in dips. Those at the Fermi level are averaged over about 0.1 eV, so beside a steep edge they take in its tail."], "caution": "Some of these results are doubtful; see the notes after them.", "structure": {"cell": {"a": 14.278, "b": 4.147, "c": 6.393, "beta": 107.05}, "sites": [["Ag", "4i", 0.0962, 0, 0.4532], ["Ag", "4i", 0.1796, 0, 0.9206], ["Ag", "4i", 0.3579, 0, 0.8031], ["Ag", "4i", 0.4543, 0, 0.2681], ["Zn", "4i", 0.2772, 0, 0.359], ["Al", "2a", 0, 0, 0]], "relaxed_in": "r²SCAN", "starting_structure": "a calculated one from the Alexandria database"}, "values": {"filled_shells": {"Ag 4d": {"electrons_per_atom": 9.8, "centre_eV": -5.14, "lower_mark_eV": -6.5, "upper_mark_eV": -3.8}, "Zn 3d": {"electrons_per_atom": 10.0, "centre_eV": -7.73, "lower_mark_eV": -7.9, "upper_mark_eV": -6.9}, "Al 3p": {"electrons_per_atom": 2.7, "centre_eV": -3.46, "lower_mark_eV": -6.7, "upper_mark_eV": -0.5}}, "states_at_the_fermi_level_per_eV_per_atom": 0.25, "mean_states_per_eV_per_atom_in_ranges_from_the_fermi_level": {"−1.5 to 0 eV": 0.28, "−0.3 to 0 eV": 0.27, "0 to 0.3 eV": 0.25, "0 to 1.5 eV": 0.24}, "shares_at_the_fermi_level_percent": {"Al 3p": 19, "Ag 4d": 11, "the rest": 69}, "states_at_the_fermi_level_per_eV_per_atom_of_its_element": {"Ag 4d": 0.04, "Zn 3d": 0.004, "Al 3p": 0.52}}, "ground_state": {"method": "r²SCAN", "program": "our DFT code", "energy_above_hull_meV_per_atom": 24, "magnetic_order": "none"}, "notes_on_the_results": {"notes": ["Within 1.5 eV of the Fermi level the density of states, per eV and atom and averaged over about 0.1 eV, is highest (0.29) at −1.30 eV. Within 1.5 eV of the Fermi level it is lowest (0.22) at the upper end of that range.", "The rest of the states lies in shells that aren't named, such as most elements' outer s, or in no orbital, as between the atoms. At the Fermi level it is so large that the named shells are a poor description. Most metals' empty p shells aren't projected on, so their neighbours' counts and shares take in part of that weight."]}, "run_times": {"this_property": ["Our DFT code, r²SCAN single point with density of states (11 atoms, 486 k-points, 3,179-point k-mesh for the density of states): 77 s on 16 vCPUs (AMD EPYC)."]}}